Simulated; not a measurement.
{"formula": "Sr3CaF8", "space_group": "I4/mmm", "property": "band gap under pressure", "method": {"name": "r²SCAN, from cells of slightly less and more volume with the shape and atoms relaxed, at 0 K", "program": "dft", "known_error": "In our tests of r²SCAN on nine mostly stiff crystals without moments, the gap's dE/d ln V was on average 1.0 eV from the measured one and its dE/dP 7 meV per GPa, though a soft crystal's error per GPa can be many times that."}, "notes": ["The remaining notes are on the crystal's structure and ground state.", "The gap of a halide in r²SCAN is typically 25 to 35% too narrow, by our tests."], "structure": {"cell": {"a": 5.707, "c": 11.401}, "sites": [["Sr", "2a", 0, 0, 0], ["Sr", "4d", 0, 0.5, 0.25], ["Ca", "2b", 0, 0, 0.5], ["F", "16m", 0.243, 0.243, 0.3781]], "relaxed_in": "r²SCAN", "starting_structure": "a calculated one from the Alexandria database"}, "values": {"gap_slope_with_pressure_meV_per_GPa": 68.6, "gap_slope_with_log_volume_eV": -5.32, "least_direct_gap_slope_with_log_volume_eV": -5.34, "hydrostatic_bulk_modulus_GPa": 77.7}, "ground_state": {"method": "r²SCAN", "program": "dft", "energy_above_hull_meV_per_atom": 10, "band_gap_eV": 7.62, "magnetic_order": "none"}, "notes_on_the_results": {"notes": ["With 2% less and more volume (steps of 0.02 in ln V), and the shape and atoms relaxed, the pressure changes by +1.62 and −1.48 GPa, which is a bulk modulus of 77.7 GPa. Each 1% of volume changes a by 0.33% and c by 0.33%.", "The r²SCAN gap changes by +106 meV when squeezed and by −107 meV when stretched, so dE/d ln V is −5.32 eV and dE/dP is 68.6 meV per GPa.", "The least direct gap changes by +107 meV when squeezed and by −107 meV when stretched, so its dE/d ln V is −5.34 eV and its dE/dP is 68.8 meV per GPa."]}, "run_times": {"this_property": ["r²SCAN relaxation in a fixed cell, 5 runs (12 atoms, 200 k-points): from 5 s (1 step) to 7 s (3 steps) on 16 vCPUs (AMD EPYC), summing to 32 s.", "r²SCAN single point with band energies, 3 runs (12 atoms, 75 k-points, bands at 37 k-points): 12 to 13 s each on 4 vCPUs (AMD EPYC), summing to 37 s.", "Together these used 11 vCPU-minutes."]}}